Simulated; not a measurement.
{"formula": "BaAgNbSe4", "space_group": "P2_1/m", "property": "spin–orbit splittings at the band edges", "method": {"name": "r²SCAN with spin–orbit coupling", "program": "dft", "known_error": "In our tests on 11 semiconductors with no atom heavier than tellurium, r²SCAN's split-off energies were typically 5% under the measured ones (in Carrier and Wei, arXiv:cond-mat/0403409), while its gaps are usually too narrow, and its spin splittings have had only one test against measurement (Sakano et al., arXiv:1205.3005)."}, "notes": ["The bands, and so the gap, were made self-consistent with spin–orbit coupling, with no atom moved.", "The crystal has an inversion, which with time reversal keeps every level twofold, so no band's spins are split.", "Coordinates of k are in the reciprocal axes of the conventional cell.", "The remaining notes are on the crystal's structure and ground state.", "r²SCAN+rVV10 puts Cu's and Ag's filled d levels too high, so such a compound's gap is typically 0.6 to 1.1 eV too narrow, and can close."], "structure": {"cell": {"a": 6.259, "b": 7.461, "c": 8.871, "beta": 104.79}, "sites": [["Ag", "2e", 0.1966, 0.25, 0.3533], ["Ba", "2e", 0.262, 0.25, 0.9206], ["Nb", "2e", 0.6958, 0.25, 0.3109], ["Se", "2e", 0.8526, 0.25, 0.0857], ["Se", "2e", 0.9611, 0.25, 0.5576], ["Se", "4f", 0.4562, -0.0065, 0.2737]], "relaxed_in": "r²SCAN+rVV10", "starting_structure": "a calculated one from the Alexandria database"}, "values": {"r²SCAN_gap_without_the_coupling_eV": 1.6, "r²SCAN_gap_with_the_coupling_eV": 1.59, "valence_top_at": "zone-boundary point k = (0.5, 0, 0)", "conduction_bottom_at": "near k = (0, 0.17, 0)", "valence_spin_splitting_meV": 0, "valence_spin_splitting_coefficient_α_eV_Å": 0, "conduction_spin_splitting_meV": 0, "conduction_spin_splitting_coefficient_α_eV_Å": 0}, "ground_state": {"method": "r²SCAN+rVV10", "program": "dft", "energy_above_hull_meV_per_atom": 70, "magnetic_order": "none"}, "notes_on_the_results": {"notes": ["Without the coupling, the valence edge at the zone-boundary point k = (0.5, 0, 0) has three levels within 171 meV. With it, the second pair of levels there lies 32 meV lower than the first, and the third 196 meV lower. The closest fit to one threefold level has a split-off energy of 91 meV. That doesn't count as a value, since the fit misses one of the levels by 22 meV.", "Without the coupling, the conduction edge isn't a threefold level that lies clear of the other bands, so it gets no split-off energy."]}, "run_times": {"this_property": ["r²SCAN single point, 2 runs (14 atoms): 12 s (24 k-points) and 32 s (90 k-points) on 4 vCPUs (AMD EPYC).", "r²SCAN single point with band energies, 2 runs (14 atoms, 24 k-points): 12 s (bands at 85 k-points) and 12 s (bands at 43 k-points) on 16 vCPUs (AMD EPYC).", "r²SCAN single point with band energies (14 atoms, 24 k-points, bands at 10 k-points): 22 s on 4 vCPUs (AMD EPYC).", "r²SCAN+SOC single point with band energies (14 atoms, 24 k-points, with a search for the band edges over many further k-points): 25 s on 16 vCPUs (AMD EPYC).", "Together these used 17 vCPU-minutes."]}}